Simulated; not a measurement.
{"case": "Pt in place of Ni at the interface of NiGe(101) on Ge(111)", "method": "The results below are calculated by density functional theory, and not measured. Each follows the name of its functional. The learned potential PET-MAD relaxed 202 starting structures. From its lowest, r²SCAN in our DFT code (PAW, 500 eV, Gaussian smearing of 0.1 eV) relaxed 13 to 0.02 eV/Å on a shifted 3×3 k-mesh, and gave the listed sites' values on 6×5. The slab has a dipole correction. Its two ends are held, at the distance that PET-MAD's relaxation or else the clean cell gave, unless r²SCAN's stress across it was over 0.3 GPa and so reset that. HSE06, also in our DFT code, ran on the whole cell at r²SCAN's structures. Its value is its difference from r²SCAN on 2×2, added to r²SCAN's. Taking that on 2×2 with another shift instead moves the energies and shifts that are given by up to 0.08 eV. For 3 of HSE06's sites our DFT code warned that a state with a gap or unpaired electrons might lie lower, which wasn't pursued. Band edges are the bulk crystal's in the same functional, placed in the cell by the potential at its atoms. For the lower density, only each region's lowest site, and any undistorted rival of a distorted one, were relaxed again by r²SCAN in a wider cell, with spin where they had it and values on 3×3. The meshes leave a change of under about 0.03 eV between the densities unresolved. A site has spin only where a moment is given. Nothing has spin–orbit coupling.", "check_against_measurements": "This method failed its check against measurements: r²SCAN missed 14 segregation and partition energies at silicides and germanides by 0.46 eV (root mean square), against 0.28 eV for guessing zero, though nearly all of those rest on one study each and about half weren't at equilibrium. Its shifts at the lowest site missed 22 measured changes in the effective barrier, mostly at unknown densities of dopant, by 0.26 eV, against 0.29 eV for guessing no change, and had the right sign for only 11 of the 15 that were 0.1 eV or more. No measurement tested the segregation energy from the semiconductor's interior, which site is lowest, the barriers themselves, or any value in HSE06 or at the lower density.", "numerical_checks": "In 24 cases at contacts, r²SCAN single points in VASP came within 0.08 eV of our DFT code's for one segregation energy each and any shift, and a finer k-mesh moved those by up to 0.04 eV. A longer search found no lower site for that energy but for a form of Se in Si that only a dense sheet can take. A slab thinner by a fifth moved four dopants' energies at one contact by up to 0.07 eV from the semiconductor's interior and 0.13 eV from the metal's.", "limits": "This is one ordered interface at 0 K, with one dopant atom in each cell. It has no steps, dislocations, vacancies, clusters or second phases, which can dominate a real sample, and nothing tests whether so much of the dopant would dissolve.", "interface": "Calculated figures here are r²SCAN's, unless another method is named. NiGe (MnP type, space group Pnma, with a = 5.31, b = 3.45 and c = 5.80 Å before straining) is laid with its (101) face on Ge(111), and its [1 0 −1] direction along the semiconductor's [1 0 −1]. The semiconductor has r²SCAN's own lattice, and the contact is strained to fit it, by +2.0% along that direction and +0.7% across it. That leaves it under a mean tension of 2.8 GPa, which a relaxed film lacks. That stress lowers a dopant's energy inside the contact by about 0.09 eV for each 5 Å³ that it adds, and does the opposite for one that shrinks the crystal. This orientation was picked because it fits a small cell, and needn't be the one in which a real film grows. The Ge ends in a plane of 4 Ge. The next plane has 4 Ge, and the one over it 4 Ni and 2 Ge. At the interface, 3 Ge lie off the contact's own sites, and are counted with it. The bonds from the semiconductor to the contact, up to 1.2 times the sum of the covalent radii, are 4 Ge–Ge of 2.43 to 2.53 Å. The slab has 30 Å of the semiconductor under 16 Å of the contact. The contact's far face is held on the strained crystal's sites, and is bare. Hydrogen closes every bond of the semiconductor's far face. The learned potential PET-MAD searched over where each crystal ends and how the two lie, with single atoms of Ni and Ge added or removed, and r²SCAN relaxed 10 of its lowest structures. The lowest of those was taken. Short anneals with that potential then found no lower arrangement of the same atoms, and in r²SCAN another is only 0.17 eV higher. The search may have missed a lower structure, and kept only abrupt ones, so any mixing or further reaction of the two crystals is left out. The structure wasn't compared with a measured one.", "definitions": "The segregation energy is that of the cell with Pt on the lowest site found at the interface, less that with it on the lowest found in one side's interior, both in place of Ni. It is negative where the dopant prefers the interface, which reaches from about 3.3 Å under the boundary to 3.7 Å over it. The boundary is the height at which Ge, below, meets NiGe. The energies in sites count from that lowest site at the interface. Every cell is neutral and has one dopant, so in an interior too the dopants form a sheet. Its carriers can pass to the other side, 1 to 2 nm away, so that reference isn't a bulk crystal's at a set Fermi level. The shift is the doped cell's barrier for electrons less the clean cell's, from the electrostatic potential at the deep atoms of each side, so that it includes any band bending in the first 1 to 2 nm. The barrier for holes changes by as much the other way. A barrier lies between the Fermi level and a band edge of bulk Ge, and is negative where the Fermi level is in that band. Pt was also tried in place of Ge or as an interstitial, with DFT only where the potential put that near the lowest. Sites that replace different atoms are compared at the chemical potentials that the crystals Ge and NiGe set.", "warnings": ["HSE06 had a coarse k-mesh here, on which other contacts' shifts were up to about 0.1 eV off."], "dopant_density_in_1e14_per_cm2": 1.79, "segregation_energy_eV": {"from the interior of NiGe": {"r2SCAN": -0.28, "HSE06": -0.28}}, "electron_barrier_shift_eV": {"r2SCAN": -0.03, "HSE06": -0.03}, "lowest_site_at_the_interface": {"relaxed_in": "r2SCAN", "place": "the second atomic layer of NiGe", "sort": "in place of Ni", "height_over_the_boundary_A": 2.4, "neighbours": "7 Ge at 2.51 to 2.65 Å and 2 Ni at 2.89 to 3.01 Å", "replaces_atom": 89}, "barriers_eV": {"r2SCAN": {"clean": {"for electrons": 0.25, "for holes": 0.11}, "doped": {"for electrons": 0.22, "for holes": 0.14}}, "HSE06": {"clean": {"for electrons": 0.46, "for holes": 0.29}, "doped": {"for electrons": 0.43, "for holes": 0.32}}}, "at_a_lower_density_in_r2SCAN": {"dopant_density_in_1e14_per_cm2": 0.9, "segregation_energy_eV": {"from the interior of NiGe": -0.27}, "electron_barrier_shift_eV": -0.01, "neighbours_at_the_interface": "7 Ge at 2.51 to 2.64 Å and 1 Ni at 2.86 Å"}, "over_all_sorts_of_site_in_r2SCAN": {"lowest_sort": {"at the interface": "in place of Ni", "inside Ge": "in place of Ge", "inside NiGe": "in place of Ni"}, "segregation_energy_eV": {"from the interior of Ge": -1.6, "from the interior of NiGe": -0.28}, "electron_barrier_shift_eV": -0.03}, "sites": [{"relaxed_in": "r2SCAN", "place": "the interior of Ge", "sort": "in place of Ge", "height_over_the_boundary_A": -15.1, "neighbours": "4 Ge at 2.39 to 2.41 Å", "replaces_atom": 33, "counts_as_the_interface": false, "energy_eV": {"r2SCAN": 1.6}}, {"relaxed_in": "r2SCAN", "place": "the second atomic layer of NiGe", "sort": "in place of Ni", "height_over_the_boundary_A": 2.4, "neighbours": "7 Ge at 2.51 to 2.65 Å and 2 Ni at 2.89 to 3.01 Å", "replaces_atom": 89, "counts_as_the_interface": true, "energy_eV": {"r2SCAN": 0.0, "HSE06": 0.0}, "electron_barrier_shift_eV": {"r2SCAN": -0.03, "HSE06": -0.03}}, {"relaxed_in": "r2SCAN", "place": "the second atomic layer of NiGe", "sort": "in place of Ni", "height_over_the_boundary_A": 2.5, "neighbours": "7 Ge at 2.50 to 2.65 Å and 2 Ni at 2.87 to 3.02 Å", "replaces_atom": 101, "counts_as_the_interface": true, "energy_eV": {"r2SCAN": 0.01, "HSE06": 0.01}, "electron_barrier_shift_eV": {"r2SCAN": -0.02, "HSE06": -0.02}}, {"relaxed_in": "r2SCAN", "place": "the second atomic layer of NiGe", "sort": "in place of Ni", "height_over_the_boundary_A": 2.6, "neighbours": "7 Ge at 2.53 to 2.74 Å and 1 Ni at 2.86 Å", "replaces_atom": 88, "counts_as_the_interface": true, "energy_eV": {"r2SCAN": 0.17}, "electron_barrier_shift_eV": {"r2SCAN": -0.01}}, {"relaxed_in": "r2SCAN", "place": "the second atomic layer of NiGe", "sort": "in place of Ni", "height_over_the_boundary_A": 2.8, "neighbours": "6 Ge at 2.36 to 2.55 Å and 1 Ni at 2.69 Å", "replaces_atom": 100, "counts_as_the_interface": true, "energy_eV": {"r2SCAN": 0.43}, "electron_barrier_shift_eV": {"r2SCAN": -0.03}}, {"relaxed_in": "r2SCAN", "place": "the interior of NiGe", "sort": "in place of Ni", "height_over_the_boundary_A": 8.9, "neighbours": "6 Ge at 2.44 to 2.63 Å and 4 Ni at 2.80 to 2.88 Å", "replaces_atom": 134, "counts_as_the_interface": false, "energy_eV": {"r2SCAN": 0.28, "HSE06": 0.28}}, {"relaxed_in": "r2SCAN", "place": "the interior of NiGe", "sort": "in place of Ni", "height_over_the_boundary_A": 8.9, "neighbours": "6 Ge at 2.43 to 2.60 Å and 4 Ni at 2.75 to 2.91 Å", "replaces_atom": 113, "counts_as_the_interface": false, "energy_eV": {"r2SCAN": 0.29}}], "change_in_an_electrons_potential_energy": {"about": "In r²SCAN, with the dopant on that lowest site: the median over the other atoms in slices of 4 Å, against the deep atoms of Ge.", "height_over_the_boundary_A": [-30, -26, -21, -18, -15, -10, -6, -2, 2, 6, 10, 14, 17], "eV": [0.0, 0.0, 0.0, 0.0, 0.0, 0.0, 0.0, 0.0, -0.02, 0.02, 0.03, 0.03, 0.03]}, "structures": {"about": "Cartesian positions in Å, both relaxed in r²SCAN. The doped one has the lowest site at the interface, and began from PET-MAD's relaxed structure. Atoms count from 1.", "cell": [[0.0, 6.9508, 0.0], [-8.0261, 0.0, 0.0], [0.0, 0.0, 62.732]], "boundary_z": 39.51, "held_atoms": [1, 2, 7, 8, 13, 14, 19, 20, 25, 26, 27, 28, 125, 126, 127, 128, 129, 130, 131, 132, 145, 146, 147, 148, 149, 150, 151, 152], "clean": ["Ge -0.006 2.322 8.041", "Ge -6.026 3.480 8.822", "Ge -6.026 3.482 11.270", "Ge -4.020 4.640 12.090", "Ge -4.020 4.641 14.545", "Ge -2.014 5.799 15.365", "Ge -2.013 5.797 8.042", "Ge -0.006 0.005 8.822", "Ge -0.007 0.007 11.270", "Ge -6.026 1.164 12.090", "Ge -6.027 1.165 14.545", "Ge -4.020 2.323 15.365", "Ge -4.019 2.322 8.041", "Ge -2.013 3.480 8.822", "Ge -2.013 3.482 11.270", "Ge -0.007 4.640 12.090", "Ge -0.007 4.641 14.545", "Ge -6.027 5.799 15.365", "Ge -6.026 5.797 8.043", "Ge -4.019 0.005 8.822", "Ge -4.020 0.007 11.270", "Ge -2.013 1.164 12.090", "Ge -2.014 1.165 14.545", "Ge -0.007 2.323 15.365", "H -0.006 2.323 6.500", "H -2.013 5.798 6.501", "H -4.019 2.323 6.500", "H -6.025 5.798 6.502", "Ge -2.014 5.800 17.823", "Ge -0.008 0.007 18.643", "Ge -0.009 0.008 21.101", "Ge -6.028 1.166 21.921", "Ge -6.029 1.167 24.379", "Ge -4.024 2.325 25.202", "Ge -4.026 2.326 27.661", "Ge -2.019 3.484 28.479", "Ge -2.022 3.485 30.938", "Ge -0.024 4.648 31.765", "Ge -0.035 4.649 34.227", "Ge -6.049 5.809 35.017", "Ge -4.021 2.324 17.822", "Ge -2.015 3.482 18.642", "Ge -2.015 3.483 21.100", "Ge -0.008 4.640 21.918", "Ge -0.008 4.641 24.375", "Ge -6.029 5.799 25.196", "Ge -6.030 5.801 27.653", "Ge -4.020 6.952 28.466", "Ge -4.017 6.949 30.920", "Ge -2.023 1.163 31.747", "Ge -2.025 1.165 34.204", "Ge -8.017 2.300 34.956", "Ge -6.027 5.800 17.823", "Ge -4.021 0.007 18.643", "Ge -4.021 0.008 21.102", "Ge -2.015 1.166 21.922", "Ge -2.016 1.168 24.381", "Ge -0.009 2.325 25.202", "Ge -0.009 2.327 27.662", "Ge -6.031 3.489 28.486", "Ge -6.033 3.493 30.948", "Ge -4.021 4.641 31.777", "Ge -4.027 4.644 34.248", "Ge -2.035 5.823 35.089", "Ge -0.008 2.324 17.822", "Ge -6.027 3.482 18.642", "Ge -6.027 3.483 21.099", "Ge -4.021 4.640 21.920", "Ge -4.022 4.642 24.378", "Ge -2.013 5.799 25.195", "Ge -2.012 5.799 27.651", "Ge -0.009 0.008 28.477", "Ge -0.008 0.012 30.936", "Ge -6.013 1.166 31.733", "Ge -6.000 1.164 34.180", "Ge -4.014 2.322 35.071", "Ge -6.078 5.811 37.467", "Ge -4.112 6.954 38.382", "Ge -7.964 0.063 40.927", "Ge -7.977 2.307 37.386", "Ge -6.030 3.505 38.293", "Ge -6.641 3.555 40.667", "Ge -2.027 5.845 37.581", "Ge -8.029 0.047 38.395", "Ge -4.671 0.061 40.806", "Ge -4.017 2.326 37.555", "Ge -1.082 3.547 40.487", "Ni -2.275 0.048 42.205", "Ni -6.304 1.597 42.041", "Ni -5.006 1.842 44.483", "Ni -0.967 0.069 44.593", "Ge -3.334 0.061 44.388", "Ge -0.701 1.762 42.848", "Ge -3.906 1.905 42.314", "Ge -6.565 0.069 43.839", "Ni -6.703 0.063 46.106", "Ni -2.711 1.747 46.065", "Ge -5.125 1.802 46.818", "Ge -0.359 1.810 46.152", "Ni -2.264 3.545 42.375", "Ni -6.302 5.488 42.055", "Ni -5.013 5.233 44.486", "Ni -0.892 3.533 44.528", "Ge -3.278 3.539 44.563", "Ge -0.687 5.313 42.870", "Ge -3.919 5.167 42.320", "Ge -6.562 3.535 43.627", "Ni -6.707 3.538 46.000", "Ni -2.712 5.328 46.067", "Ge -5.127 5.274 46.819", "Ge -0.361 5.267 46.146", "Ge -1.939 3.469 38.216", "Ni -1.386 1.806 48.410", "Ni -5.403 0.063 48.461", "Ge -7.751 0.062 48.330", "Ge -2.991 0.062 47.696", "Ni -3.100 0.062 49.995", "Ni -7.123 1.804 49.917", "Ni -5.828 1.801 52.296", "Ni -1.772 0.061 52.331", "Ge -4.134 0.062 52.246", "Ge -1.509 1.803 50.728", "Ge -4.775 1.804 50.064", "Ge -7.402 0.062 51.544", "Ni -7.453 0.061 53.860", "Ni -3.458 1.799 53.819", "Ni -2.141 1.799 56.191", "Ni -6.135 0.061 56.232", "Ge -0.462 0.061 56.109", "Ge -5.868 1.799 54.613", "Ge -1.105 1.799 53.941", "Ge -3.726 0.061 55.438", "Ni -1.385 5.270 48.410", "Ni -5.388 3.538 48.443", "Ge -7.731 3.538 48.306", "Ge -2.971 3.538 47.657", "Ni -3.096 3.537 49.983", "Ni -7.122 5.270 49.917", "Ni -5.828 5.273 52.295", "Ni -1.773 3.537 52.336", "Ge -4.132 3.537 52.239", "Ge -1.509 5.271 50.727", "Ge -4.775 5.271 50.064", "Ge -7.409 3.537 51.545", "Ni -7.453 3.537 53.860", "Ni -3.458 5.274 53.819", "Ni -2.141 5.274 56.191", "Ni -6.135 3.537 56.232", "Ge -0.462 3.537 56.109", "Ge -5.868 5.274 54.613", "Ge -1.105 5.274 53.941", "Ge -3.726 3.537 55.438"], "doped": ["Ge -0.006 2.322 7.943", "Ge -6.026 3.480 8.724", "Ge -6.030 3.487 11.173", "Ge -4.024 4.645 11.993", "Ge -4.027 4.650 14.449", "Ge -2.021 5.808 15.270", "Ge -2.013 5.797 7.944", "Ge -0.006 0.005 8.724", "Ge -0.010 0.011 11.173", "Ge -6.030 1.169 11.993", "Ge -6.034 1.174 14.449", "Ge -4.028 2.332 15.269", "Ge -4.019 2.322 7.943", "Ge -2.012 3.480 8.724", "Ge -2.016 3.487 11.173", "Ge -0.010 4.645 11.993", "Ge -0.014 4.650 14.449", "Ge -6.034 5.808 15.270", "Ge -6.026 5.797 7.944", "Ge -4.019 0.005 8.724", "Ge -4.023 0.012 11.173", "Ge -2.017 1.169 11.993", "Ge -2.020 1.174 14.449", "Ge -0.014 2.333 15.269", "H -0.006 2.323 6.402", "H -2.013 5.798 6.403", "H -4.019 2.323 6.402", "H -6.025 5.798 6.403", "Ge -2.025 5.813 17.728", "Ge -0.019 0.020 18.549", "Ge -0.022 0.025 21.007", "Ge -6.042 1.183 21.828", "Ge -6.045 1.188 24.286", "Ge -4.040 2.345 25.110", "Ge -4.044 2.348 27.570", "Ge -2.037 3.507 28.388", "Ge -2.042 3.510 30.847", "Ge -0.041 4.671 31.675", "Ge -0.051 4.674 34.137", "Ge -6.067 5.841 34.926", "Ge -4.031 2.337 17.727", "Ge -2.025 3.495 18.548", "Ge -2.029 3.500 21.006", "Ge -0.022 4.657 21.826", "Ge -0.025 4.661 24.284", "Ge -6.046 5.821 25.104", "Ge -6.049 5.825 27.562", "Ge -4.039 6.976 28.378", "Ge -4.040 6.974 30.834", "Ge -2.045 1.189 31.659", "Ge -2.049 1.193 34.117", "Ge -8.044 2.327 34.880", "Ge -6.038 5.813 17.728", "Ge -4.032 0.020 18.549", "Ge -4.035 0.025 21.008", "Ge -2.029 1.183 21.829", "Ge -2.032 1.188 24.288", "Ge -0.026 2.345 25.110", "Ge -0.028 2.350 27.570", "Ge -6.049 3.512 28.391", "Ge -6.053 3.518 30.852", "Ge -4.043 4.665 31.686", "Ge -4.049 4.668 34.156", "Ge -2.053 5.845 34.987", "Ge -0.018 2.337 17.727", "Ge -6.038 3.495 18.547", "Ge -6.041 3.500 21.006", "Ge -4.035 4.658 21.828", "Ge -4.038 4.662 24.287", "Ge -2.030 5.820 25.104", "Ge -2.031 5.823 27.562", "Ge -0.028 0.031 28.389", "Ge -0.029 0.036 30.849", "Ge -6.036 1.194 31.645", "Ge -6.025 1.196 34.094", "Ge -4.038 2.349 34.988", "Ge -6.096 5.845 37.375", "Ge -4.113 6.972 38.284", "Ge -8.060 0.023 40.836", "Ge -8.012 2.333 37.315", "Ge -6.059 3.540 38.191", "Ge -6.674 3.685 40.550", "Ge -2.041 5.864 37.471", "Ge -8.056 0.063 38.308", "Ge -4.527 0.046 40.734", "Ge -4.042 2.353 37.476", "Ge -1.122 3.591 40.429", "Ni -2.255 -0.001 42.143", "Pt -6.310 1.597 41.933", "Ni -4.972 1.843 44.483", "Ni -0.950 0.074 44.579", "Ge -3.317 0.049 44.369", "Ge -0.765 1.768 42.831", "Ge -3.805 1.905 42.297", "Ge -6.550 0.020 43.871", "Ni -6.698 0.070 46.122", "Ni -2.697 1.740 46.057", "Ge -5.108 1.801 46.814", "Ge -0.350 1.812 46.152", "Ni -2.236 3.594 42.356", "Ni -6.303 5.535 41.998", "Ni -4.989 5.215 44.480", "Ni -0.885 3.529 44.528", "Ge -3.257 3.535 44.555", "Ge -0.644 5.311 42.885", "Ge -3.937 5.149 42.302", "Ge -6.561 3.575 43.637", "Ni -6.694 3.535 46.002", "Ni -2.701 5.324 46.059", "Ge -5.113 5.273 46.816", "Ge -0.356 5.266 46.151", "Ge -1.972 3.500 38.150", "Ni -1.378 1.802 48.409", "Ni -5.395 0.059 48.458", "Ge -7.745 0.059 48.336", "Ge -2.984 0.060 47.690", "Ni -3.101 0.061 49.992", "Ni -7.121 1.803 49.918", "Ni -5.828 1.801 52.295", "Ni -1.771 0.062 52.330", "Ge -4.134 0.061 52.245", "Ge -1.509 1.801 50.727", "Ge -4.773 1.804 50.063", "Ge -7.402 0.060 51.545", "Ni -7.453 0.061 53.860", "Ni -3.458 1.799 53.819", "Ni -2.141 1.799 56.191", "Ni -6.135 0.061 56.232", "Ge -0.462 0.061 56.109", "Ge -5.868 1.799 54.613", "Ge -1.105 1.799 53.941", "Ge -3.726 0.061 55.438", "Ni -1.383 5.270 48.408", "Ni -5.380 3.539 48.439", "Ge -7.724 3.536 48.308", "Ge -2.961 3.532 47.652", "Ni -3.096 3.536 49.979", "Ni -7.119 5.269 49.917", "Ni -5.828 5.272 52.296", "Ni -1.771 3.536 52.335", "Ge -4.130 3.536 52.239", "Ge -1.509 5.271 50.727", "Ge -4.772 5.271 50.067", "Ge -7.408 3.537 51.547", "Ni -7.453 3.537 53.860", "Ni -3.458 5.274 53.819", "Ni -2.141 5.274 56.191", "Ni -6.135 3.537 56.232", "Ge -0.462 3.537 56.109", "Ge -5.868 5.274 54.613", "Ge -1.105 5.274 53.941", "Ge -3.726 3.537 55.438"]}, "run_times": ["r²SCAN relaxation in our DFT code, 16 runs (152 to 153 atoms): 497 to 1,646 s each on 16 vCPUs (AMD EPYC, Intel Xeon).", "search of the dopant's sites with the learned potential PET-MAD (152 atoms): 362 s on 16 vCPUs (Intel Xeon).", "r²SCAN single point in our DFT code, 10 runs (2 to 152 atoms): 5 to 219 s each on 16 vCPUs (AMD EPYC, Intel Xeon).", "r²SCAN single point in our DFT code, 12 runs (152 to 304 atoms): 216 to 458 s each on 32 vCPUs (AMD EPYC).", "HSE06 single point in our DFT code, 8 runs (152 atoms): 239 to 471 s each on 32 vCPUs (AMD EPYC).", "r²SCAN relaxation in our DFT code, 3 runs (304 atoms): 774 to 1,282 s each on 32 vCPUs (AMD EPYC).", "r²SCAN band edges of a bulk crystal in our DFT code, 2 runs (2 atoms): 6 to 7 s each on 16 vCPUs (AMD EPYC).", "HSE06 band edges of a bulk crystal in our DFT code (2 atoms): 9 s on 16 vCPUs (AMD EPYC)."]}